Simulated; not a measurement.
{"formula": "SnGe3Te4", "space_group": "Pmn2_1", "property": "point defect", "of": {"defect": "Ge vacancy", "site": ["Ge", "4b", 0.2495, 0.2838, 0.4846]}, "method": {"name": "HSE06 supercell at one k-point, with the atoms held where r²SCAN+rVV10 left them after a search in PBEsol, and corrected for its size", "program": "VASP 6.6.1, with our DFT code for the band gap and the permittivities, and pydefect 0.10.1 for the correction", "known_error": "This sort of defect wasn't checked systematically, but donors' levels deeper than 0.1 eV were 0.3 eV from measured ones on average, and anion vacancies' 0.5 eV."}, "notes": ["At a charge of 0 or above, the vacancy's holes can bond the anions around it in many ways. So further starting structures brought those anions together, or moved one towards the empty site. The most promising new structures, if any, were also relaxed in r²SCAN+rVV10, and count where it finds them clearly lower. A still lower one isn't ruled out.", "A shallow level's depth isn't the hybrid's own, since the model takes its mass and permittivity from the study in r²SCAN.", "The remaining notes are on the crystal's structure and ground state.", "Without spin–orbit coupling, a narrow gap in r²SCAN+rVV10 of a compound of Sb, Te, Hg or Tl can be too wide as well as too narrow."], "caution": "Some of these results are doubtful; see the notes after them.", "structure": {"cell": {"a": 12.126, "b": 6.128, "c": 6.145}, "sites": [["Sn", "2a", 0, 0.2387, 0], ["Ge", "2a", 0, 0.7777, 0.4872], ["Ge", "4b", 0.2495, 0.2838, 0.4846], ["Te", "2a", 0, 0.2435, 0.5167], ["Te", "2a", 0, 0.7458, 0.033], ["Te", "4b", 0.2435, 0.7411, 0.5326]], "relaxed_in": "r²SCAN+rVV10", "starting_structure": "a calculated one from the Alexandria database"}, "values": {"host_band_gap_eV": 0.74, "stable_charges": [0, -1, -2], "transition_levels": [{"charges": "0/-1", "above_valence_band_eV": 0.0, "below_conduction_band_eV": 0.74, "kind": "shallow acceptor"}, {"charges": "-1/-2", "above_valence_band_eV": 0.0, "below_conduction_band_eV": 0.74, "kind": "shallow acceptor"}]}, "ground_state": {"method": "r²SCAN+rVV10", "program": "our DFT code", "energy_above_hull_meV_per_atom": 41, "magnetic_order": "none"}, "notes_on_the_results": {"notes": ["By its imaginary polar vibration the perfect crystal would distort at 0 K, and these numbers are for the undistorted form.", "Charges from +2 to −2 were calculated, in a supercell of 64 atoms whose images lie 12.3 Å apart. There, at one mean-value k-point, away from Γ, VASP relaxed 32 defect structures with PBEsol, and then, with r²SCAN+rVV10, the best at each charge that the defect held. A relaxation stops, often at its first step in the second functional, once it is predicted to gain under 4 meV more in the first or 8 meV in the second, and that gain is counted. One that runs out of steps may have up to 50 meV left. The size correction (after Kumagai and Oba) uses a static permittivity taken as 67 to over 200 by axis. In our DFT code's perturbation theory with r²SCAN a polar vibration is imaginary, at 40i cm⁻¹, so the crystal has no static permittivity of its own, and that vibration is taken as real and very soft. Of two sites it is on the one that is lowest at a charge of −2, by 0.02 eV in PBEsol. Its other charges were started only there, and on another site its levels may differ.", "VASP then ran HSE06 on two of the defect's structures and on the perfect cell, with the atoms held. Those are the states that were stable in r²SCAN or might become so, and the hybrid hasn't tested any other charge. The valence-band top is the perfect cell's highest level, moved by r²SCAN's step from its k-point to the true top, and the gap of 0.7 eV is HSE06's by our DFT code. These values leave out spin–orbit coupling, which narrows the ground state's gap by 0.07 eV.", "As the Fermi level rises through the gap, the defect's charge goes from 0 to −1, then −2. (0/−1) is shallow: no deeper state of its hole was found, and a hydrogen-like model with a calculated band mass of 0.33 free-electron masses binds it by under 0.01 eV. (−1/−2) is shallow: no deeper state of its hole was found, and a hydrogen-like model with a calculated band mass of 0.33 free-electron masses binds it by under 0.01 eV. No positive state was found to be stable in the gap.", "Counting from the valence-band top, the study from r²SCAN+rVV10's energies, in the same gap, has (0/−1) shallow, under 0.01 eV from the valence-band top by a hydrogen-like model; (−1/−2) shallow, under 0.01 eV from the valence-band top by a hydrogen-like model.", "At a charge of −2, its 6 nearest Te (at first 2.78 to 3.37 Å away) move about 0.05 Å outwards.", "In HSE06 some of the charge is in a band at a charge of −1, so that state is left out.", "These further numbers aren't settled. A state at a charge of −1 isn't counted, since some of the charge is in a band. If it is counted, then by HSE06's own states, at −1 and −2, (−1/−2) lies 0.16 eV inside the valence band. The energy of so spread a hole depends on the cell. At its one k-point, the perfect crystal's highest filled level lies 0.33 eV below the valence-band top, and the hole gains up to 0.07 eV by exchange with itself."]}, "run_times": {"this_property": ["Our DFT code, r²SCAN single point, 2 runs (16 atoms): 14 s (18 k-points) and 39 s (100 k-points) on 4 vCPUs (AMD EPYC).", "Our DFT code, r²SCAN single point with band energies, 4 runs (16 atoms, 48 k-points): from 17 s (bands at 26 k-points) to 39 s (bands at 65 k-points) on 16 vCPUs, summing to 1.8 min.", "Our DFT code, r²SCAN single point with band energies, 2 runs (16 atoms): 32 s (48 k-points, bands at 7 k-points) and 36 s (75 k-points, bands at 4 k-points) on 4 vCPUs (AMD EPYC).", "Our DFT code, HSE06 single point with band energies (16 atoms, 54 k-points, bands at 9 k-points): 5.8 min on 32 vCPUs (AMD EPYC).", "Our DFT code, r²SCAN DFPT Γ-point phonons, permittivity and Born charges with their ground state (16 atoms, 100 k-points, 630-point k-mesh for the density and further k-points of its own for the field's response): 9.9 min on 32 vCPUs (AMD EPYC).", "pydefect, finite-size charge corrections, 17 runs: 2 to 5 s each on 4 vCPUs, summing to 40 s.", "Its runs, timed or not, include those on the perfect crystal, and the semilocal search for the defect's structures."]}}